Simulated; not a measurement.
{"formula": "Ru2Ir", "space_group": "Pnma", "property": "plasma frequency and Fermi velocity", "method": {"name": "r²SCAN", "program": "The DFT code and BoltzTraP2 26.3.1", "known_error": "In our tests on 28 metals, its plasma frequencies missed the measured ones by 13% in the median and were mostly too high, most of all in the magnets Fe and FeSn, at 1.7 and 2.6 times the measured."}, "notes": ["BoltzTraP2 interpolated the bands from 10296 irreducible k-points. The sums over the Fermi surface are at 300 K, without spin–orbit coupling. The plasma frequency is Drude's, unscreened. All electrons are taken to have one mean free path λ, which isn't calculated. Correlations that make electrons heavier are left out."], "structure": {"cell": {"a": 4.704, "b": 4.294, "c": 8.149}, "sites": [["Ru", "4c", 0.166, 0.25, 0.0002], ["Ru", "4c", 0.1676, 0.25, 0.3337], ["Ir", "4c", 0.167, 0.25, 0.666]], "relaxed_in": "r²SCAN", "starting_structure": "a calculated one from the Alexandria database"}, "values": {"plasma_frequency_eV": 7.35, "rms_fermi_velocity_1e5_m_per_s": 6.02, "resistivity_times_mean_free_path_1e-16_ohm_m2": 5.88, "lowest_plasma_frequency_eV": 6.78, "highest_plasma_frequency_eV": 8.27, "resistivity_times_mean_free_path_along_best_axis_1e-16_ohm_m2": 4.48, "resistivity_times_mean_free_path_along_worst_axis_1e-16_ohm_m2": 7.11}, "ground_state": {"method": "r²SCAN", "program": "dft", "energy_above_hull_meV_per_atom": 0, "magnetic_order": "none"}, "notes_on_the_results": {"notes": ["The plasma frequency is 8.27 eV along b, 6.89 along a and 6.78 along c, with a root mean square of 7.35. On their own k-mesh, these sums have 0.78 states per eV and atom at the Fermi level.", "The resistivity times λ is 4.48 × 10⁻¹⁶ Ω m² along b, 6.82 along a and 7.11 along c, with a harmonic mean of 5.88."]}, "run_times": {"this_property": ["r²SCAN single point with band energies, 27 runs (12 atoms, 280 k-points): from 11 s (bands at 90 k-points) to 63 s (bands at 858 k-points) on 16 vCPUs, summing to 18 min.", "BoltzTraP2, band interpolation and Boltzmann transport, 4 runs (12 atoms): from 8 s (13 bands, 90 irreducible k-points) to 19 s (14 bands, 1,440 irreducible k-points) on 4 vCPUs (Intel Xeon), summing to 48 s.", "BoltzTraP2, band interpolation and Boltzmann transport, 2 runs (12 atoms, 14 bands): 91 s (3,808 irreducible k-points) and 7.6 min (10,296 irreducible k-points) on 32 vCPUs (AMD EPYC).", "Together these used 9.6 vCPU-hours."]}}